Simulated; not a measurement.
{"formula": "Na2MgSiO4", "space_group": "Pc", "property": "Bader charges", "method": {"name": "r²SCAN, with Bader's analysis of the density", "program": "our DFT code", "known_error": "In our tests on over 100 crystals, our DFT code's and VASP's mean charges of an element differed by 0.01 e in the median, and by about 0.3 e at most, in perchlorates, where our DFT code's match a calculation with all the electrons."}, "notes": ["A Bader charge is not an oxidation state: in a salt it's usually smaller, and in an alloy it also counts how the atoms share the space.", "Our own script averages the atoms' charges, and gives any maximum of the density on a bond between two like atoms of a non-metal or metalloid to those atoms.", "The remaining notes are on the crystal's structure and ground state.", "The gap in r²SCAN is typically 20 to 30% too narrow, by our tests."], "values": {"mean_charges_e": {"Na": 0.87, "Mg": 1.74, "Si": 3.3, "O": -1.7}, "mean_basin_volumes_Å3": {"Na": 8.8, "Mg": 5.1, "Si": 2.8, "O": 18.8}}, "structure": {"cell": {"a": 5.246, "b": 5.491, "c": 8.725, "beta": 126.8}, "sites": [["Na", "2a", 0, 0.1702, 0], ["Na", "2a", 0.2516, 0.3161, 0.7553], ["Mg", "2a", 0.735, 0.3147, 0.2494], ["Si", "2a", 0.483, 0.1864, 0.502], ["O", "2a", 0.1458, 0.2122, 0.4729], ["O", "2a", 0.4328, 0.2893, 0.3095], ["O", "2a", 0.5873, 0.1016, 0.0321], ["O", "2a", 0.7544, 0.3436, 0.6928]], "relaxed_in": "r²SCAN", "starting_structure": "a measured one from the Crystallography Open Database"}, "ground_state": {"method": "r²SCAN", "program": "our DFT code", "energy_above_hull_meV_per_atom": 0, "magnetic_order": "none"}, "run_times": {"this_property": ["Our DFT code, r²SCAN single point with Bader charges (16 atoms, 200 k-points): 10 s on 16 vCPUs (AMD EPYC)."]}}